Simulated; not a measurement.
{"title": "The residual resistivity of NiAl (CsCl type) with Cu on sites of Ni, 11.8 for each 100 of all its sites, which is 24% of its Ni sites", "composition, at.%": {"Ni": 38.2, "Al": 50.0, "Cu": 11.8}, "the perfect crystal": "NiAl (CsCl type), Pm-3m (221)", "series": ["The residual resistivity of NiAl (CsCl type) with Cu on sites of Ni", "The residual resistivity of NiAl (CsCl type) with defects, about 12 for each 100 of all the crystal's sites", "The residual resistivity of aluminides with Cu on sites of the other element, about 12 for each 100 of all the crystal's sites"], "method": "The Kubo–Greenwood formula, summed by our own script on the levels and velocities of plane-wave PAW DFT in VASP 6.6.1, in r²SCAN, PBEsol and LDA, all on structures that PBEsol relaxed at 400 eV on 2×2×2 k-points. Each method has one self-consistent run on each cell, on 8 other inequivalent k-points, at 400 eV, with a Gaussian smearing of 0.1 eV and the PBE PAW datasets Al, Ni and Cu. These cells have no spin, since PBEsol, begun with parallel moments, had kept none over 0.15 μB by the end of its relaxation, though its iterations can lose weak ones. A periodic cell conducts perfectly by itself, so each one's conductivity, as a mean over directions, was summed with an added scattering rate η of 0.1 to 0.5 eV (a Lorentzian's half width), and fitted to 1/(ρ + aη) + cη. The result is the cells' mean ρ, and the extrapolation is our own. The atoms are at rest, so it leaves out phonons, as well as grain boundaries, surfaces, spin–orbit coupling and localisation beyond the cell.", "structures found by": "Three supercells of different shapes each had 106 Ni and 106 Al sites. In each, 25 random Ni atoms were replaced by Cu. Each cell was shaken and relaxed on the learned potential PET-MAD, and PBEsol then relaxed its atoms and its cell. The disorder is frozen in, and wasn't annealed. We didn't calculate whether the crystal would hold so much, or would hold it in this form, so a real film may instead have other defects, clusters or a second phase.", "our tests": "We compared about 680 of our results with about 3 defects for each 100 sites, in PBEsol, with the dilute limit by another method and program, which they needn't match exactly. In hosts with ample carriers, about 530 defects with no spin gave a median of 0.99 times that limit, with four fifths between 0.78 and 1.22 times, and all between 0.3 and 2.5. Another 70 weak scatterers, whose limit is under 5 µΩ·cm, gave 0.8 to 2.3 times, and 34 that were run with spin 0.2 to 1.9. In semimetals and other hosts with few carriers, 46 gave 0.1 to 3.3 times. That leaves out the cases that we call unresolved and ten whose guests lay in another place, and no larger amount was compared. The functionals share these errors, so their spread is no bound on them.", "lab check": "This method narrowly passed its lab check on crystals. r²SCAN (or PBEsol, for three with moments) was off by a factor of 1.32 on average, where our limit for passing is 1.35, against the measured residual resistivities of 21 crystals with 2 to 26% of vacancies or solutes. It gave 0.6 to 1.3 times the measured value, but 3.5 times for one nitride whose perfect crystal is unstable. It put in the right order all ten pairs that differ only in amount, and whose measured values differ by over 20%. None had interstitials or exchanged atoms, and none was of NiAl, TiN, Ru, Mo, Rh or Ir.", "results": {"r²SCAN": {"the residual resistivity, in µΩ·cm": 6.7, "the same from each cell alone, µΩ·cm": [6.6, 6.0, 7.5], "the same from η of 0.2 to 0.6 eV, µΩ·cm": 7.7, "the same for the perfect crystal, which should give zero, µΩ·cm": 0.3, "states at the Fermi level, per eV and atom": 0.29, "the perfect crystal's states there": 0.38}, "PBEsol": {"the residual resistivity, in µΩ·cm": 6.3, "the same from each cell alone, µΩ·cm": [6.4, 5.5, 6.9], "the same from η of 0.2 to 0.6 eV, µΩ·cm": 7.2, "the same for the perfect crystal, which should give zero, µΩ·cm": 0.3, "states at the Fermi level, per eV and atom": 0.3, "the perfect crystal's states there": 0.39}, "LDA": {"the residual resistivity, in µΩ·cm": 6.1, "the same from each cell alone, µΩ·cm": [6.3, 5.2, 6.7], "the same from η of 0.2 to 0.6 eV, µΩ·cm": 6.9, "the same for the perfect crystal, which should give zero, µΩ·cm": 0.3, "states at the Fermi level, per eV and atom": 0.3, "the perfect crystal's states there": 0.39}}, "the methods' range, as % of their mean": 9, "the resistivity over the number of defects for each 100 of all the sites, µΩ·cm": {"r²SCAN": 0.57, "PBEsol": 0.53, "LDA": 0.52}, "each element's rough share of the states at the Fermi level within the atoms' spheres, in r²SCAN, %": {"Ni": 80, "Al": 11, "Cu": 9}, "the relaxed cells, in PBEsol": {"density, g/cm³": 6.03, "the perfect crystal's density, g/cm³": 6.1, "swelling over the perfect crystal with as many sites, % by volume (unsure by 0.5 points or more)": 2.4, "the largest principal strain of any cell against the perfect crystal, at equal volumes, % (unsure by up to 2 points)": 0.3, "rms move of the atoms from their sites, Å": 0.04, "shortest and typical distance from an atom of the first element to the nearest of the second, Å": {"Cu–Cu": [2.81, 2.89], "Cu–Ni": [2.82, 2.85], "Cu–Al": [2.48, 2.5], "Ni–Ni": [2.83, 2.86], "Ni–Al": [2.44, 2.47], "Al–Al": [2.77, 2.83]}}, "the first cell": {"vectors, Å": [[-0.001, -11.551, 5.76], [2.882, -5.771, -11.512], [14.402, 2.886, 2.875]], "atoms, Å": [["Al", 4.35, -10.13, -7.22], ["Al", 4.35, -15.89, -4.33], ["Al", 4.37, -12.99, -4.31], ["Al", 4.32, -12.95, -1.43], ["Al", 4.33, -10.1, -4.27], ["Al", 4.32, -10.11, -1.42], ["Al", 4.29, -10.09, 1.42], ["Al", 4.28, -10.1, 4.31], ["Al", 4.33, -7.22, -7.24], ["Al", 4.33, -7.26, -4.26], ["Al", 4.35, -7.25, -1.41], ["Al", 4.29, -7.24, 1.41], ["Al", 4.28, -7.22, 4.31], ["Al", 4.33, -4.32, -7.23], ["Al", 4.34, -4.31, -4.28], ["Al", 4.35, -4.35, -1.41], ["Al", 4.28, -4.34, 1.43], ["Al", 7.21, -10.11, -7.21], ["Al", 4.3, -12.96, 1.43], ["Al", 4.31, -1.41, -1.42], ["Al", 4.3, -1.42, 1.44], ["Al", 7.19, -15.89, -4.3], ["Al", 7.17, -12.99, -4.32], ["Al", 7.19, -12.97, -1.45], ["Al", 7.21, -10.1, -4.31], ["Al", 7.19, -10.09, -1.41], ["Al", 7.23, -10.09, 1.42], ["Al", 7.24, -10.1, 4.31], ["Al", 7.26, -7.22, -7.25], ["Al", 7.25, -7.23, -4.27], ["Al", 7.2, -7.22, -1.43], ["Al", 7.22, -7.25, 1.41], ["Al", 7.21, -7.25, 4.29], ["Al", 10.1, -13.02, -4.3], ["Al", 7.23, -4.35, -7.25], ["Al", 7.23, -4.35, -4.25], ["Al", 7.23, -4.35, -1.45], ["Al", 7.24, -4.34, 1.43], ["Al", 10.07, -10.06, -7.21], ["Al", 7.23, -12.97, 1.47], ["Al", 7.25, -1.44, -1.43], ["Al", 7.22, -1.42, 1.44], ["Al", 10.07, -7.21, -7.2], ["Al", 7.22, 1.43, 1.45], ["Al", 10.12, -12.99, -1.43], ["Al", 10.08, -10.05, -4.32], ["Al", 10.1, -10.08, -1.41], ["Al", 10.09, -10.1, 1.44], ["Al", 10.07, -10.08, 4.3], ["Al", 10.08, -7.22, -4.32], ["Al", 10.08, -7.22, -1.43], ["Al", 10.08, -7.22, 1.44], ["Al", 10.08, -7.27, 4.27], ["Al", 12.94, -13.05, -4.29], ["Al", 10.09, -4.35, -7.21], ["Al", 10.1, -4.36, -4.29], ["Al", 10.06, -4.35, -1.45], ["Al", 10.04, -4.38, 1.43], ["Al", 10.04, -4.33, 4.27], ["Al", 10.11, -1.42, -4.29], ["Al", 10.06, -1.44, -1.48], ["Al", 10.02, -1.42, 1.45], ["Al", 12.92, -7.18, -7.2], ["Al", 10.06, 1.47, 1.46], ["Al", 12.91, -12.99, -1.43], ["Al", 12.92, -10.06, -4.28], ["Al", 12.93, -10.08, -1.41], ["Al", 12.96, -10.1, 1.44], ["Al", 12.98, -10.08, 4.3], ["Al", 12.9, -7.21, -4.32], ["Al", 12.93, -7.24, -1.41], ["Al", 12.95, -7.22, 1.44], ["Al", 12.98, -7.25, 4.3], ["Al", 13.0, -7.26, 7.2], ["Al", 12.94, -4.35, -7.21], ["Al", 12.89, -4.36, -4.34], ["Al", 12.93, -4.36, -1.41], ["Al", 13.0, -4.38, 1.44], ["Al", 13.02, -4.36, 4.29], ["Al", 15.89, -10.11, -4.32], ["Al", 12.91, -1.4, -4.32], ["Al", 12.97, -1.41, -1.45], ["Al", 13.02, -1.41, 1.45], ["Al", 12.98, -1.43, 4.29], ["Al", 12.98, 1.48, 1.46], ["Al", 15.83, -4.33, -7.24], ["Al", 15.86, -13.0, -1.45], ["Al", 15.81, -10.08, -1.42], ["Al", 15.82, -10.08, 1.46], ["Al", 1.42, -12.96, 1.42], ["Al", 15.86, -7.22, -4.32], ["Al", 15.84, -7.22, -1.4], ["Al", 1.44, -10.11, -1.44], ["Al", 1.44, -10.11, 1.44], ["Al", 1.44, -10.11, 4.32], ["Al", 15.85, -4.36, -4.34], ["Al", 15.83, -4.38, -1.4], ["Al", 1.41, -7.25, -1.41], ["Al", 1.45, -7.23, 1.43], ["Al", 4.34, -13.01, -7.22], ["Al", 15.83, -1.39, -4.33], ["Al", 1.4, -4.28, -4.3], ["Al", 1.4, -4.33, -1.4], ["Al", 1.47, -4.36, 1.41], ["Al", 1.42, -1.4, -1.42], ["Al", 4.35, -7.19, -10.1], ["Ni", 14.4, -2.89, 5.73], ["Ni", 2.89, -5.76, -11.47], ["Ni", 2.89, -14.42, -5.74], ["Ni", 2.89, -11.56, -2.87], ["Ni", 2.88, -11.55, 0.0], ["Ni", 2.86, -11.55, 2.87], ["Ni", 2.9, -8.65, -5.74], ["Ni", 2.88, -8.67, -2.86], ["Ni", 2.86, -8.67, -0.02], ["Ni", 2.88, -8.67, 2.87], ["Ni", 2.87, -5.77, -8.63], ["Ni", 2.88, -5.79, -0.03], ["Ni", 2.87, -5.79, 2.87], ["Ni", 2.9, -2.91, -5.75], ["Ni", 2.87, -2.88, -0.02], ["Ni", 2.9, 0.01, -0.01], ["Ni", 5.75, -14.43, -5.74], ["Ni", 5.78, -14.43, -2.86], ["Ni", 5.78, -11.53, -5.76], ["Ni", 5.76, -11.53, -2.87], ["Ni", 5.78, -11.55, 0.01], ["Ni", 5.77, -8.66, -8.65], ["Ni", 5.78, -8.67, -2.85], ["Ni", 5.76, -8.67, 0.02], ["Ni", 5.75, -8.68, 2.87], ["Ni", 5.74, -5.78, -8.62], ["Ni", 5.75, -5.78, -2.87], ["Ni", 5.77, -5.78, 0.01], ["Ni", 5.77, -2.87, -2.87], ["Ni", 5.76, -2.9, 2.83], ["Ni", 5.77, 0.02, -0.01], ["Ni", 8.64, -14.43, -2.87], ["Ni", 8.65, -11.55, -5.76], ["Ni", 8.65, -11.56, 0.0], ["Ni", 8.66, -11.53, 2.87], ["Ni", 8.63, -8.66, -5.76], ["Ni", 8.65, -8.67, -2.86], ["Ni", 8.66, -8.67, 0.0], ["Ni", 8.63, -8.66, 2.86], ["Ni", 8.65, -8.67, 5.76], ["Ni", 8.66, -5.77, -8.66], ["Ni", 8.63, -5.77, -5.75], ["Ni", 8.66, -5.79, -2.86], ["Ni", 8.64, -5.79, -0.01], ["Ni", 8.63, -5.8, 2.89], ["Ni", 8.65, -2.89, -2.88], ["Ni", 8.67, -2.88, 0.0], ["Ni", 8.63, -2.89, 2.87], ["Ni", 8.65, 0.02, -0.02], ["Ni", 11.5, -14.44, -2.85], ["Ni", 11.52, -11.53, -2.89], ["Ni", 11.51, -11.54, 0.0], ["Ni", 11.52, -11.53, 2.91], ["Ni", 11.52, -8.65, -5.79], ["Ni", 11.51, -8.65, -2.87], ["Ni", 11.51, -8.65, 0.03], ["Ni", 11.53, -8.67, 2.87], ["Ni", 11.52, -8.65, 5.77], ["Ni", 11.51, -5.77, -8.64], ["Ni", 11.5, -5.78, -5.76], ["Ni", 11.51, -5.79, -2.85], ["Ni", 11.51, -5.77, 0.02], ["Ni", 11.51, -5.76, 2.89], ["Ni", 11.51, -2.9, -5.74], ["Ni", 11.54, -2.89, -2.86], ["Ni", 11.52, -0.01, 2.87], ["Ni", 14.39, -14.43, -2.87], ["Ni", 14.38, -11.56, -0.01], ["Ni", 14.4, -11.55, 2.86], ["Ni", 14.4, -8.64, -2.89], ["Ni", 14.4, -8.66, 0.0], ["Ni", 14.4, -8.65, 2.85], ["Ni", 14.4, -8.66, 5.75], ["Ni", 14.39, -5.78, -5.77], ["Ni", 14.39, -5.79, 0.0], ["Ni", 14.4, -5.81, 2.89], ["Ni", 14.4, -5.79, 5.76], ["Ni", 14.4, -2.89, -0.01], ["Ni", 14.4, -2.9, 2.88], ["Ni", 14.41, 0.03, 0.0], ["Ni", 14.42, 0.03, 2.89], ["Cu", 2.89, -14.41, -2.89], ["Cu", 2.9, -11.54, -5.74], ["Cu", 2.9, -8.67, -8.66], ["Cu", 2.87, -5.78, -5.75], ["Cu", 2.86, -5.78, -2.85], ["Cu", 2.88, -2.86, -2.86], ["Cu", 5.76, -11.53, 2.89], ["Cu", 5.76, -8.65, -5.77], ["Cu", 5.75, -8.66, 5.76], ["Cu", 5.8, -5.78, -5.74], ["Cu", 5.77, -5.79, 2.85], ["Cu", 5.77, -2.89, -5.75], ["Cu", 5.78, -2.88, 0.0], ["Cu", 8.67, -11.54, -2.88], ["Cu", 8.66, -2.89, -5.75], ["Cu", 11.51, -11.56, -5.75], ["Cu", 11.51, -5.79, 5.75], ["Cu", 11.51, -2.88, 0.02], ["Cu", 11.52, -2.89, 2.85], ["Cu", 11.52, 0.03, 0.02], ["Cu", 14.39, -11.54, -2.88], ["Cu", 14.4, -8.66, -5.76], ["Cu", 14.4, -5.8, -2.89], ["Cu", 14.39, -2.89, -5.76], ["Cu", 14.38, -2.9, -2.87]]}, "run_times": ["relaxations with the learned potential PET-MAD, and not DFT, 4 runs (212 atoms): 17 to 37 s each on 4 vCPUs (AMD EPYC, Intel Xeon).", "PBEsol test for moments, in VASP, 4 runs (212 atoms): 1,540 to 1,815 s each on 32 vCPUs (AMD EPYC).", "PBEsol relaxation, in VASP, 4 runs (212 atoms): 535 to 1,387 s each on 32 vCPUs (AMD EPYC).", "r²SCAN single point with optical matrix elements, in VASP, 6 runs (212 atoms): 2,928 to 4,125 s each on 32 vCPUs (AMD EPYC, Intel Xeon).", "PBEsol single point with optical matrix elements, in VASP, 6 runs (212 atoms): 1,692 to 2,849 s each on 32 vCPUs (AMD EPYC, Intel Xeon).", "LDA single point with optical matrix elements, in VASP, 6 runs (212 atoms): 1,559 to 3,003 s each on 32 vCPUs (AMD EPYC)."]}